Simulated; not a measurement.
{"formula": "C18H20Cl6N2O2Pt", "space_group": "P-1", "property": "spin–orbit splittings at the band edges", "method": {"name": "r²SCAN with spin–orbit coupling", "program": "dft", "known_error": "In our tests on 11 semiconductors with no atom heavier than tellurium, r²SCAN's split-off energies were typically 5% under the measured ones (in Carrier and Wei, arXiv:cond-mat/0403409), while its gaps are usually too narrow, and its spin splittings have had only one test against measurement (Sakano et al., arXiv:1205.3005)."}, "notes": ["The bands, and so the gap, were made self-consistent with spin–orbit coupling, with no atom moved.", "The crystal has an inversion, which with time reversal keeps every level twofold, so no band's spins are split.", "Coordinates of k are in the reciprocal axes of the conventional cell.", "The remaining notes are on the crystal's structure and ground state.", "In a crystal of molecules, the gap in r²SCAN+rVV10 was typically 35 to 45% narrower than by G₀W₀ in our tests.", "With spin–orbit coupling a gap in r²SCAN+rVV10 is usually too narrow, so it needn't be nearer the real one than the gap without."], "caution": "Some of these results are doubtful; see the notes after them.", "structure": {"cell": {"a": 7.037, "b": 7.994, "c": 10.629, "alpha": 80.38, "beta": 68.76, "gamma": 79.21}, "sites": [["N", "2i", 0.359, 0.4954, 0.2812], ["H", "2i", 0.1129, 0.4251, 0.7426], ["H", "2i", 0.1317, 0.1973, 0.6034], ["H", "2i", 0.1689, 0.7187, 0.7529], ["H", "2i", 0.2227, 0.1048, 0.3714], ["H", "2i", 0.3159, 0.9043, 0.5429], ["H", "2i", 0.2998, 0.3008, 0.9555], ["H", "2i", 0.3767, 0.3072, 0.1668], ["H", "2i", 0.4078, 0.8013, 0.3168], ["H", "2i", 0.4313, 0.573, 0.1922], ["H", "2i", 0.486, 0.8009, 0.0542], ["Pt", "1a", 0, 0, 0], ["C", "2i", 0.1753, 0.5085, 0.6505], ["C", "2i", 0.1956, 0.2812, 0.5115], ["C", "2i", 0.207, 0.6713, 0.6558], ["C", "2i", 0.2248, 0.4468, 0.524], ["C", "2i", 0.247, 0.2292, 0.3851], ["C", "2i", 0.2894, 0.7776, 0.5354], ["C", "2i", 0.3081, 0.5561, 0.4039], ["C", "2i", 0.3312, 0.3403, 0.2695], ["C", "2i", 0.34, 0.722, 0.4101], ["O", "2i", 0.4386, 0.3143, 0.9473], ["Cl", "2i", 0.0467, 0.7012, 0.0147], ["Cl", "2i", 0.1802, 0.9851, 0.1486], ["Cl", "2i", 0.3055, 1.0048, 0.8146]], "relaxed_in": "r²SCAN+rVV10", "starting_structure": "a measured one from the Crystallography Open Database"}, "values": {"r²SCAN_gap_without_the_coupling_eV": 2.45, "r²SCAN_gap_with_the_coupling_eV": 2.29, "valence_top_at": "zone-boundary point k = (0.5, 0, 0.5)", "conduction_bottom_at": "zone-boundary point k = (0, 0, 0.5)", "valence_spin_splitting_meV": 0, "valence_spin_splitting_coefficient_α_eV_Å": 0, "conduction_spin_splitting_meV": 0, "conduction_spin_splitting_coefficient_α_eV_Å": 0}, "ground_state": {"method": "r²SCAN+rVV10", "program": "dft", "energy_above_hull_meV_per_atom": 150, "magnetic_order": "none"}, "notes_on_the_results": {"notes": ["Without the coupling, the valence edge at the zone-boundary point k = (0.5, 0, 0.5) has three levels within 192 meV. With it, the second pair of levels there lies 345 meV lower than the first, and the third 430 meV lower. The closest fit to one threefold level has a split-off energy of 364 meV, with the reverse of the coupling's sign in p orbitals. That doesn't count as a value, since without the coupling another level lies only 58 meV beyond them, and may be among those pairs.", "Without the coupling, the conduction edge isn't a threefold level that lies clear of the other bands, so it gets no split-off energy."]}, "run_times": {"this_property": ["r²SCAN single point, 2 runs (49 atoms): 10 s (18 k-points) and 18 s (90 k-points) on 16 vCPUs (Intel Xeon).", "r²SCAN single point with band energies, 2 runs (49 atoms, 18 k-points): 12 s (bands at 82 k-points) and 20 s (bands at 37 k-points) on 16 vCPUs.", "r²SCAN+SOC single point with band energies (49 atoms, 18 k-points, with a search for the band edges over many further k-points): 35 s on 16 vCPUs (Intel Xeon).", "Together these used 25 vCPU-minutes."]}}